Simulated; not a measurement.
{"material": "amorphous Sn₅₅In₂₄Hf₁₄Zn₇ oxide", "family": "amorphous oxide semiconductors", "design": {"base": "Sn", "second": "Zn", "second_percent": 7, "third": "In", "third_percent": 24, "fourth": "Hf", "fourth_percent": 14}, "nominal_atomic_percent": {"Hf": 4.98, "In": 8.54, "O": 64.41, "Sn": 19.57, "Zn": 2.49}, "method": "The learned potential PET-MAD-S 1.6 cooled 6 melts of about 98 atoms (starting temperature 3400 to 4200 K) at 75 to 92 K/ps, with its pressure corrected to DFT's, to 45% of their starting temperature, and then to 300 K in a few ps. r²SCAN+rVV10 then relaxed each glass's atoms and volume at 0 K. Springs kept the hot anions from pairing. So fast a quench leaves more disorder than a real glass has, and the composition may really crystallise or unmix. VASP then calculated the cells in r²SCAN+rVV10 at one k-point, without spin. A cell counts as relaxed if no force is over 0.15 eV/Å. A learned potential proposes how the ions follow a strain or a field, and directions in which it slides are pinned. That can leave one cell's modulus a fifth too high. The moduli are Voigt's averages, an upper bound. Neighbours are counted within 1.32 times the cation's usual distance to its three nearest anions, and their means are over the cations. The mean bond length averages each kind of bond's median. The formation energy is from the elements' crystals and molecules, whose runs had their own cutoff and k-meshes, with no correction. The electrons' responses are plain r²SCAN's. ε∞ is from our DFT code, by perturbation theory on a 3×3×3 mesh, with the cells as VASP had relaxed them. The ions' part of κ is VASP's, with Born charges from a finite field at one k-point. The spectrum is VASP's, of independent electrons on a 3×3×3 mesh, with the empty bands raised by HSE06's shift. Tauc's line is fitted where α is 30,000 to 200,000 per cm, and no gap is given where it ends well below the cells' lowest transitions. The index is at 633 nm, from our DFT code's ε∞, with that spectrum's dispersion.", "check_against_measurements": {"summary": "Against measurements on dense films and bulk glasses of oxides and oxynitrides, this method's mean error, and its root-mean-square error in a change, were: density 1% low and 5% (45 cases); Young's modulus 18% low and 21% (29 cases); index 1% high and 3% (34 cases); dielectric constant κ 3% low and 37% (76 cases); Tauc gap 13% low and 23% (31 cases, and 1 with no value). Over amorphous materials of all sorts, they were 1% high and 2% for 50 bond lengths, and 1% high and 13% for 53 coordination numbers. No formation energy or thermal conductivity was compared. Those cases had ε∞ from VASP's finite field at one k-point, so the index and κ with our DFT code's ε∞ haven't been compared with measurements.", "properties": {"density": {"bar": "met", "least_change_taken_as_resolved": "12%"}, "Young's modulus": {"bar": "missed, with an error in a change of 21% (23% among films), against a bar of 11% and 64% for predicting no change", "least_change_taken_as_resolved": "26%"}, "refractive index": {"bar": "missed, with an error in a change of 4.1% among films, against a bar of 3.5% and 19% for predicting no change", "least_change_taken_as_resolved": "7%"}, "dielectric constant κ": {"bar": "missed, with an error in a change of 37% (45% among films), against a bar of 15% and 90% for predicting no change", "least_change_taken_as_resolved": "57%"}, "mean bond length": {"bar": "missed, with an error in a change of 2.7% among films, against a bar of 2% and 22% for predicting no change", "least_change_taken_as_resolved": "4%"}, "mean coordination number": {"bar": "missed, with an error in a change of 13% (15% among films), against a bar of 10% and 69% for predicting no change", "least_change_taken_as_resolved": "17%"}}}, "density_g_per_cm3": {"mean": 6.93, "standard_error": 0.035, "cells": 6}, "youngs_modulus_gpa": {"mean": 121.696, "standard_error": 4.268, "cells": 6}, "refractive_index": {"mean": 2.1, "standard_error": 0.007, "cells": 4}, "static_dielectric_constant": {"mean": 14.67, "standard_error": 0.407, "cells": 4}, "tauc_gap_ev": {"mean": 2.722, "standard_error": 0.058, "cells": 4}, "mean_coordination": {"mean": 5.813, "standard_error": 0.052, "cells": 6}, "mean_bond_length_angstrom": {"mean": 2.089, "standard_error": 0.002, "cells": 6}, "formation_energy_ev_per_atom": {"mean": -2.033, "standard_error": 0.013, "cells": 6}, "reuss_lower_bound_on_youngs_modulus_gpa": 113.73, "neighbours": {"Hf": {"O": {"number": 6.31, "median_distance_angstrom": 2.106}}, "In": {"O": {"number": 5.8, "median_distance_angstrom": 2.16}}, "O": {"Hf": {"number": 0.484, "median_distance_angstrom": 2.106}, "In": {"number": 0.767, "median_distance_angstrom": 2.16}, "Sn": {"number": 1.77, "median_distance_angstrom": 2.059}, "Zn": {"number": 0.193, "median_distance_angstrom": 2.044}}, "Sn": {"O": {"number": 5.817, "median_distance_angstrom": 2.059}}, "Zn": {"O": {"number": 4.867, "median_distance_angstrom": 2.044}}}, "spectrum": {"note": "Near and below the gap it includes the defect states that so fast a quench leaves.", "photon_energy_ev": [1.7, 2.2, 2.7, 3.2, 3.7, 4.2, 4.7, 5.2, 5.7], "epsilon_2": [0.0, 0.0, 0.024, 0.143, 0.41, 0.798, 1.067, 1.384, 1.689]}, "notes_on_the_results": {"remarks": ["HSE06's highest filled and lowest empty levels at Γ, which may be a defect's, lie 2.75, 2.52, 2.56, 2.45 eV apart in the cells. It puts the six levels on each side of the gap 1.13 eV further apart, on average, than r²SCAN does.", "Tauc's line is fitted to the cells' mean r²SCAN spectrum of independent electrons, raised by that much, where α is 30,000 to 200,000 cm⁻¹. α first reaches 10,000 cm⁻¹ at 3.20 eV and 100,000 cm⁻¹ at 4.60 eV.", "The cells' own indices are 2.082, 2.096, 2.118, 2.103, and those cells' mean density is 6.906 g/cm³."]}, "run_times": ["r²SCAN response to a field in our DFT code, 4 runs (96 to 98 atoms): 31 to 39 s each on one H100."]}